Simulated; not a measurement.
{"formula": "MoS2", "space_group": "P6_3/mmc", "property": "point defect", "of": {"defect": "Mo vacancy"}, "method": {"name": "r²SCAN+rVV10 supercell at one k-point, searched from several starting structures in PBEsol, corrected for its size, and set against HSE06's band edges, with the energies of the states that are stable or nearly so from a larger supercell of 114 atoms", "program": "VASP 6.6.1, with our DFT code for the band edges and the permittivity, and pydefect 0.10.1 for the correction", "known_error": "This sort of defect wasn't checked systematically, but donors' levels deeper than 0.1 eV were 0.4 eV from measured ones on average, and anion vacancies' 0.6 eV; formation energies were 0.5 eV off for Schottky and Frenkel pairs, nearly all in halides, and a like calculation of neutral oxygen vacancies was 0.8 eV off; those tests had no larger supercell."}, "notes": ["Charges from +2 to −4 were calculated, in a supercell of 54 atoms whose images lie 9.5 Å apart. There, at one mean-value k-point, away from Γ, VASP relaxed 51 defect structures with PBEsol, and then, with r²SCAN+rVV10, the best at each charge that the defect held. A relaxation stops, often at its first step in the second functional, once it is predicted to gain under 4 meV more in the first or 8 meV in the second, and that gain is counted. One that runs out of steps may have up to 50 meV left. The size correction (after Kumagai and Oba) uses a static permittivity of 5.6 to 14.8 by axis."], "caution": "Some of these results are doubtful; see the notes after them.", "structure": {"cell": {"a": 3.176, "c": 12.514}, "sites": [["Mo", "2b", 0, 0, 0.25], ["S", "4f", "1/3", "2/3", 0.1258]], "relaxed_in": "r²SCAN+rVV10", "starting_structure": "a calculated one from the Materials Project"}, "values": {"host_band_gap_eV": 1.44, "stable_charges": null, "transition_levels": [{"charges": "0/-1", "above_valence_band_eV": null, "below_conduction_band_eV": null}, {"charges": "-1/-2", "above_valence_band_eV": null, "below_conduction_band_eV": null}, {"charges": "-2/-3", "above_valence_band_eV": 1.43, "below_conduction_band_eV": 0.01}], "formation_energy_with_fermi_level_at_valence_band_top_eV": {"+2": 5.03, "+1": 4.87, "0": 4.61, "-1": null, "-2": 5.67, "-3": 7.1, "-4": 8.91}, "formation_energy_with_fermi_level_in_mid_gap_eV": null, "growth_for_these_energies": {"favours_the_defect": "most", "chemical_potentials_from_elements_at_0_K_eV": {"Mo": -2.96}, "in_equilibrium_with": ["elemental S"]}, "opposite_growth": {"chemical_potentials_from_elements_at_0_K_eV": {"Mo": 0.0}, "in_equilibrium_with": ["elemental Mo"], "adds_to_formation_energy_eV": 2.96}, "unpaired_electrons": {"0": null, "-1": 1, "-2": 2, "-3": 1}}, "ground_state": {"method": "r²SCAN+rVV10", "program": "our DFT code", "energy_above_hull_meV_per_atom": 5, "magnetic_order": "none"}, "notes_on_the_results": {"notes": ["The perfect crystal gains by a distortion that a defect or a carrier set off in another calculation, so it is probably unstable at 0 K, and these numbers are for the undistorted form.", "Aligned by the mean electrostatic potential, HSE06's valence-band top lies 0.28 eV below r²SCAN+rVV10's, and its conduction-band bottom 0.11 eV above r²SCAN+rVV10's, whose gap is 1.05 eV with the supercell's settings. Unless it is said below, a deep level stays put while those edges move, so its depth changes by that edge's shift.", "With r²SCAN+rVV10, VASP also relaxed the states that are stable or nearly so in a larger supercell, of 114 atoms whose images lie 13.8 Å apart, and corrected them likewise. That changed their energies by +0.21 eV at +1, +0.26 eV at 0, +0.04 eV at −1, −0.06 eV at −2 and −0.05 eV at −3. The results include those changes, while the structures, the relaxation that follows a capture and any other state's energy are the first cell's. Counting from the valence-band top, the first cell alone gave (0/−1) at 0.53 eV; (−1/−2) at 0.84 eV; (−2/−3) at 1.42 eV. Not all of that is settled. A still larger cell might move (0/−1) and (−1/−2) by up to as much again, either way.", "No positive state was found to be stable in the gap (though the crossing (+1/0) lies only 0.25 eV inside the valence band).", "At a charge of −3, with one unpaired electron and 75% of the atoms' spin on five Mo, its 6 nearest S (at first 2.40 Å away) move by under 0.05 Å on average. At a charge of −2, with two unpaired electrons and 55% of the atoms' spin on three Mo, its 6 nearest S (at first 2.40 Å away) move about 0.05 Å outwards. At a charge of −1, with one unpaired electron and 65% of the atoms' spin on four Mo, its 6 nearest S (at first 2.40 Å away) move by up to 0.1 Å outwards and 0.8 Å inwards, and two S have formed a bond of 2.08 Å. At a charge of 0, its 6 nearest S (at first 2.40 Å away) move by up to 0.1 Å outwards and 0.6 Å inwards, and two S have formed a bond of 2.09 Å.", "The following capture's numbers are only for information, and aren't settled, since the energy of one of its two charges isn't. At a charge of −2 the defect can capture a hole from the valence-band top, which frees 0.74 eV. Its luminescence isn't settled, since with the atoms held the charge of −1 came out below its relaxed state, so these numbers are only for information. The relaxation is −0.06 eV within the cell, and −0.04 eV with the correction for its size, which would put the emission's peak at 0.78 eV.", "At a charge of −2 or above, the vacancy's holes can bond the anions around it in many ways. So further starting structures brought those anions together, or moved one towards the empty site. The most promising new structures, if any, were also relaxed in r²SCAN+rVV10, and count where it finds them clearly lower. A still lower one isn't ruled out. The spin isn't settled, since in the first supercell, with four unpaired electrons the charge of 0 lies only about 0.10 eV higher than with none. That near the conduction-band bottom, and at so high a charge, (−2/−3) may not lie in the gap at all, given the error of the correction for the cell's size.", "At a charge of −1 the search missed a lower structure, that of the next charge, so its energy and levels aren't settled. That charge may be the lowest in mid-gap, so the energy there isn't settled. The closed shell at a charge of −4 didn't come out stable, but may be, since in r²SCAN the size correction and the valence-band top's move to HSE06's come to over two thirds of its level's height.", "These numbers aren't settled, and are only for information. The charges that came out stable are 0, −1, −2 and −3. With the Fermi level at the valence-band top, the formation energy came out at 4.93 eV at a charge of −1. Counted from the valence-band top, the runs put the level (0/−1) at 0.32 eV and the level (−1/−2) at 0.74 eV. In mid-gap the formation energy came out at 4.21 eV.", "At a charge of +2, +1 and −4, where it isn't stable, the last carriers may be the band's own, which only so small a cell holds near the defect. The size correction reaches 2.8 eV in the first supercell, so the energy at a charge of −3 and −4 is less sure. The level (−2/−3) lies inside r²SCAN's own conduction band, and would leave the gap if it moved with that edge to HSE06's. Each charge's spin was chosen at a k-point that splits degenerate levels, and in PBEsol unless another came close there, so a higher one may be the true one.", "The remaining notes are on the crystal's structure and ground state.", "The crystal lies 5 meV per atom above another structure of this formula, a measured one (COD 1531960) in space group P6_3/mmc too but with its atoms arranged differently.", "At its size, the gap in r²SCAN+rVV10 is typically 20 to 40% too narrow, by our tests, and can be under half the real one."]}, "run_times": {"this_property": ["Our DFT code, r²SCAN single point, 2 runs (6 atoms): 3 s (98 k-points) and 3 s (432 k-points) on 4 vCPUs.", "Our DFT code, r²SCAN single point with band energies, 4 runs (6 atoms): from 3 s (98 k-points, bands at 6 k-points) to 6 s (243 k-points, bands at 4 k-points) on 4 vCPUs, summing to 18 s.", "Our DFT code, HSE06 single point with band energies (6 atoms, 243 k-points, bands at 3 k-points): 27 s on 16 vCPUs (AMD EPYC).", "Our DFT code, r²SCAN DFPT Γ-point phonons, permittivity and Born charges with their ground state (6 atoms, 243 k-points, further k-points of its own for the field's response): 13 s on 16 vCPUs (AMD EPYC).", "pydefect, finite-size charge corrections, 51 runs: 2 to 4 s each on 4 vCPUs, summing to 2.1 min.", "Its runs, timed or not, include those on the perfect crystal, and any on an element, but not those behind its hull of competing phases."]}}